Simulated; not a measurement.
{"formula": "FeP4O12", "space_group": "Pnma", "property": "relaxed structure and formation energy", "method": {"name": "r²SCAN+U (U = 2.5 eV on Fe)", "program": "dft", "known_error": "On oxides and halides with a U in our tests, it missed measured formation enthalpies by 0.03 eV per atom and volumes by 1% on average. Its competing phases and elements may have used any of our builds. Put on one zero, their energies agreed within 0.13 meV per atom in nine of ten, but about one magnetic run in fifty ended in another state."}, "notes": ["A learned potential took the relaxation's first steps, and DFT finished it. No distortion of lower symmetry was looked for, except any that an order of spins or orbitals brings, so the crystal may be unstable against one.", "The hull is built from a list of measured and predicted phases of these elements, in the same method. Most of those were relaxed by a learned potential and then loosely by DFT, which in a few left the potential's cell as it was.", "The energies of the metals with a U, and of O₂, F₂ and Cl₂, each have a shift that is fitted to measured formation enthalpies.", "A label such as P1 counts that element's sites, in the structure's order.", "The formation energy is relative to Fe's fitted energy, black P (measured enthalpies usually start from red P or else from white P, which lies higher) and O₂'s fitted energy.", "Its gap is called direct or indirect in the zone of the magnetic cell, which is twice as large as the crystal's primitive cell and folds its bands.", "In our tests on oxides, the gap in r²SCAN with a U missed measured ones by 0.5 eV on average, and was about as often too wide as too narrow.", "r²SCAN+U can choose the wrong magnetic order, or give one to a crystal that really has none."], "values": {"formation_energy_eV_per_atom": -2.13, "energy_above_hull_meV_per_atom": 88, "band_gap_eV": 1.29, "gap_is_direct": true, "least_direct_gap_eV": 1.29, "density_g_per_cm3": 2.86, "volume_Å3_per_atom": 12.71, "magnetic_order": "antiferromagnetic", "kind_of_order_is_decided_in_this_method": true, "net_moment_μB_per_formula_unit": 0.0, "dimensions_of_bonding": 3, "is_polar": false, "nearest_neighbours_Å": {"P–O": 1.49, "Fe–O": 2.0}, "neighbours": {"Fe": "6 O (1 at 2.00, 4 at 2.01 and 1 at 2.02 Å) [FeO₆ octahedron]", "P1, P2 and P3": "4 O at 1.49 to 1.61 Å", "O1, O4, O5 and O6": "1 P at 1.49 Å and 1 Fe at 2.00 to 2.02 Å (P–O–Fe 138 to 172°)", "O2 and O3": "1 P at 1.49 to 1.50 Å", "O7 and O8": "2 P at 1.57 to 1.61 Å (132 to 145° apart)"}, "lowest_mixture_of_other_formulas": [{"formula": "FeP3O9", "space_group": "Cc", "share_of_atoms": 0.765, "formation_energy_eV_per_atom": -2.302, "structure_is_from": "the Materials Project"}, {"formula": "P2O5", "space_group": "Pnma", "share_of_atoms": 0.206, "formation_energy_eV_per_atom": -2.224, "structure_is_from": "the Materials Project"}, {"formula": "O2", "share_of_atoms": 0.029}], "energy_above_that_mixture_meV_per_atom": 88}, "structure": {"cell": {"a": 9.29, "b": 9.068, "c": 10.259}, "sites": [["Fe", "4c", 0.0141, 0.25, 0.2067], ["P", "4c", 0.2336, 0.25, 0.4837], ["P", "4c", 0.3081, 0.25, 0.8884], ["P", "8d", 0.2088, 0.5489, 0.6094], ["O", "4c", 0.1297, 0.25, 0.3733], ["O", "4c", 0.152, 0.25, 0.8511], ["O", "4c", 0.39, 0.25, 0.7631], ["O", "4c", 0.3899, 0.25, 0.452], ["O", "8d", 0.1071, 0.5884, 0.7158], ["O", "8d", 0.1379, 0.0939, 0.1246], ["O", "8d", 0.1468, 0.6128, 0.474], ["O", "8d", 0.1935, 0.1205, 0.5818]], "relaxed_in": "r²SCAN+U (U = 2.5 eV on Fe)", "before_relaxation": {"source": "a calculated one from the Alexandria database", "space_group": "Pnma", "cell": {"a": 9.432, "b": 9.133, "c": 10.547}, "sites": [["Fe", "4c", 0.0111, 0.25, 0.2159], ["P", "4c", 0.2361, 0.25, 0.4819], ["P", "4c", 0.2933, 0.25, 0.8894], ["P", "8d", 0.2166, 0.5489, 0.6095], ["O", "4c", 0.1257, 0.25, 0.3797], ["O", "4c", 0.1397, 0.25, 0.849], ["O", "4c", 0.3813, 0.25, 0.7701], ["O", "4c", 0.3888, 0.25, 0.442], ["O", "8d", 0.1083, 0.5877, 0.7081], ["O", "8d", 0.1327, 0.0934, 0.1338], ["O", "8d", 0.164, 0.6124, 0.4738], ["O", "8d", 0.2035, 0.1205, 0.5807]]}}, "notes_on_the_results": {"notes": ["Through its 6 O, Fe shares corners with 6 P. Through their 4 O, P1 and P3 each share corners with 2 Fe and 2 P (P–O–P 132 to 145°). Through its 4 O, P2 shares corners with 2 P (P–O–P 132°).", "No other structure of this formula was found to lie lower.", "Occupations of the d shells' natural orbitals, out of 1 for each spin, with U = 2.5 eV on Fe: Fe, majority 0.99 × 5 and minority 0.20, 0.19, 0.09 × 2, 0.08."]}, "run_times": {"relaxation_and_ground_state": ["The learned potential PET-OMat, first guess at the structure, which DFT may not use (68 atoms): 10 s on 4 vCPUs (AMD EPYC).", "r²SCAN+U single point, 16 runs (spin-polarised): from 9 s (68 atoms, 8 k-points, light settings) to 2.0 min (136 atoms, 24 k-points) on 16 vCPUs, summing to 9.9 min.", "r²SCAN+U single point (68 atoms, 8 k-points, light settings): 35 s on 4 vCPUs (Intel Xeon).", "r²SCAN+U relaxation (68 atoms, 3×3×3 k-mesh, spin-polarised, 8 steps): 64 s on 16 vCPUs (Intel Xeon).", "r²SCAN+U single point with band energies, 2 runs (136 atoms, 24 k-points, spin-polarised): 3.2 min (bands at 11 k-points) and 4.6 min (bands at 26 k-points) on 16 vCPUs (Intel Xeon).", "Together these used 5.1 vCPU-hours."]}}